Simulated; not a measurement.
{"formula": "NaFe3(CO3)4", "space_group": "R32", "property": "electric field gradients and quadrupole couplings", "method": {"name": "r²SCAN+U (U = 2.5 eV on Fe)", "program": "dft", "known_error": "In our tests on 74 crystals, none a known magnet or with a U, 83 quadrupole couplings lay typically 10% from the measured ones, but small ones can be far off, and in four salts with nearly degenerate d orbitals Fe's Mössbauer splittings were mostly 1.6 to 3 times too large."}, "notes": ["The gradients are for atoms at rest. Vzz is the tensor's principal value of largest size. A coupling is the size of eQVzz/h, for the isotope's tabulated quadrupole moment Q (Stone, IAEA, INDC(NDS)-0833, 2021). A site's number counts its element's sites in the structure's order.", "The gradients are those of the magnetic state, whose order, uneven filling of the orbitals or slight distortion can give a site a gradient or an asymmetry that the structure's symmetry forbids. Where it makes a site's atoms differ, the largest is given. An NQR line leaves out the hyperfine field of that order, which would split it.", "The remaining notes are on the crystal's structure and ground state.", "r²SCAN+U can choose the wrong magnetic order, or give one to a crystal that really has none."], "caution": "Some of these results are doubtful; see the notes after them.", "structure": {"cell": {"a": 9.534, "c": 7.857}, "sites": [["Na", "3a", 0, 0, 0], ["Fe", "9d", 0.5407, 0, 0], ["C", "3b", 0, 0, 0.5], ["C", "9e", 0.4566, 0, 0.5], ["O", "9e", 0.5932, 0, 0.5], ["O", "9e", 0.8655, 0, 0.5], ["O", "18f", 0.0071, 0.206, 0.1879]], "relaxed_in": "r²SCAN+U (U = 2.5 eV on Fe)", "starting_structure": "a calculated one from the Alexandria database"}, "values": {"sites": {"Na": {"Vzz_1e21_V_per_m2": -0.66, "asymmetry": 0.0, "Vzz_axis": "along c", "isotope": "23Na", "quadrupole_coupling_size_MHz": 1.65, "highest_NQR_line_MHz": 0.826}, "Fe": {"Vzz_1e21_V_per_m2": 13.0, "asymmetry": 0.24}, "C1": {"Vzz_1e21_V_per_m2": 2.96, "asymmetry": 0.0}, "C2": {"Vzz_1e21_V_per_m2": 2.88, "asymmetry": 0.16}, "O1": {"Vzz_1e21_V_per_m2": 12.6, "asymmetry": 0.79, "isotope": "17O", "quadrupole_coupling_size_MHz": 7.79, "highest_NQR_line_MHz": 2.13}, "O2": {"Vzz_1e21_V_per_m2": -12.5, "asymmetry": 0.98, "isotope": "17O", "quadrupole_coupling_size_MHz": 7.73, "highest_NQR_line_MHz": 2.05}, "O3": {"Vzz_1e21_V_per_m2": 12.6, "asymmetry": 0.94, "isotope": "17O", "quadrupole_coupling_size_MHz": 7.8, "highest_NQR_line_MHz": 2.08}}}, "ground_state": {"method": "r²SCAN+U", "program": "dft", "energy_above_hull_meV_per_atom": 29, "magnetic_order": "antiferromagnetic", "kind_of_order_is_decided_in_this_method": false}, "notes_on_the_results": {"notes": ["At Fe, C1, C2, O1, O2 and O3, a coarser mesh of k-points may change the gradient by up to a quarter, or by 0.04 × 10²¹ V/m² where it is small.", "Where the asymmetry is near 1, Vzz's sign and axis say little.", "The remaining notes are on the crystal's structure and ground state.", "The magnetic order is undecided, since the lowest states are too close to rank with confidence.", "The electrons with a U may settle in several states, and this is the lowest that a search found in this cell.", "The ground state's Fermi level lies about 0.2 eV above a gap of about 1.1 eV, with 4 electrons between them for every 40 atoms, and less than 0.1 eV below a gap of about 2.1 eV, with 2 holes between them for every 40 atoms. A functional without exact exchange, or a high symmetry, can spread out a carrier that the real crystal traps.", "The crystal comes out as a metal with its U, which suits insulators: a U favours moments, and an order of charges or orbitals that would open a gap can be missed."]}, "run_times": {"this_property": ["r²SCAN+U single point with electric field gradients, 2 runs (40 atoms, spin-polarised): 4.0 min (144 k-points) and 5.0 min (252 k-points) on 16 vCPUs (Intel Xeon)."]}}